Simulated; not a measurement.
{"formula": "K2Zn2BiAs", "space_group": "P-6m2", "property": "electric field gradients and quadrupole couplings", "method": {"name": "r²SCAN+rVV10", "program": "dft", "known_error": "In our tests on 74 crystals, 83 quadrupole couplings of various elements lay typically 10% from the measured ones, and within 25% four times in five, though small ones can be far off."}, "notes": ["The gradients are for atoms at rest. Vzz is the tensor's principal value of largest size. A coupling is the size of eQVzz/h, for the isotope's tabulated quadrupole moment Q (Stone, IAEA, INDC(NDS)-0833, 2021, and for Bi arXiv:2503.19488). A site's number counts its element's sites in the structure's order. The gradients are calculated with harder PAW data than usual, which can change the gradients at elements other than Bi by about a tenth.", "Spin–orbit coupling is left out, which can move the gradients at and beside Bi. In our tests it moved some heavy elements' by next to nothing, and Bi's in Bi₂Se₃ by over half."], "caution": "Some of these results are doubtful; see the notes after them.", "values": {"sites": {"K": {"Vzz_1e21_V_per_m2": -0.68, "asymmetry": 0.0, "isotope": "39K", "quadrupole_coupling_size_MHz": 0.992, "highest_NQR_line_MHz": 0.496}, "Zn1": {"Vzz_1e21_V_per_m2": 10.6, "asymmetry": 0.0, "isotope": "67Zn", "quadrupole_coupling_size_MHz": 31.4, "highest_NQR_line_MHz": 9.42}, "Zn2": {"Vzz_1e21_V_per_m2": 11.5, "asymmetry": 0.0, "isotope": "67Zn", "quadrupole_coupling_size_MHz": 34.0, "highest_NQR_line_MHz": 10.2}, "Bi": {"Vzz_1e21_V_per_m2": -11.1, "asymmetry": 0.0, "Vzz_axis": "along c", "isotope": "209Bi", "quadrupole_coupling_size_MHz": 113, "highest_NQR_line_MHz": 18.9}, "As": {"Vzz_1e21_V_per_m2": -14.0, "asymmetry": 0.0, "isotope": "75As", "quadrupole_coupling_size_MHz": 105, "highest_NQR_line_MHz": 52.5}}}, "structure": {"cell": {"a": 4.445, "c": 10.252}, "sites": [["K", "2g", 0, 0, 0.2376], ["Zn", "1c", "1/3", "2/3", 0], ["Zn", "1f", "2/3", "1/3", 0.5], ["Bi", "1d", "1/3", "2/3", 0.5], ["As", "1e", "2/3", "1/3", 0]], "relaxed_in": "r²SCAN+rVV10", "starting_structure": "a calculated one from the Open Quantum Materials Database"}, "ground_state": {"method": "r²SCAN+rVV10", "program": "dft", "energy_above_hull_meV_per_atom": 53, "magnetic_order": "none"}, "notes_on_the_results": {"notes": ["At Bi, a coarser mesh of k-points changes the gradient by 5%.", "By Löwdin's projections, Bi's p orbital along the axis of Vzz holds 1.68 electrons, and the two across it 1.48 each on average. These counts move charge from anions to cations, so they compare only between sites with like neighbours, and to about 0.03 electron. In our tests an imbalance of under 0.2 electron followed the gradient poorly.", "At K, Zn1, Zn2 and As, a coarser mesh of k-points may change the gradient by up to a quarter, or by 0.04 × 10²¹ V/m² where it is small.", "The remaining notes are on the crystal's structure and ground state.", "The ground state's bands, in r²SCAN+rVV10, touch or overlap only slightly, and that functional can close a real gap."]}, "run_times": {"this_property": ["r²SCAN+rVV10 single point with electric field gradients (6 atoms, 2,592 k-points, 800 eV cutoff): 51 s on 16 vCPUs (Intel Xeon).", "r²SCAN+rVV10 single point with electric field gradients (6 atoms, 1,372 k-points, 800 eV cutoff): 1.9 min on 4 vCPUs (Intel Xeon).", "r²SCAN+rVV10 single point (6 atoms, 605 k-points): 32 s on 4 vCPUs (Intel Xeon).", "Together these used 24 vCPU-minutes."]}}